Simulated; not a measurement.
{"formula": "Cs2TlTcCl6", "space_group": "Fm-3m", "property": "refractive index and optical absorption", "method": {"name": "r²SCAN+rVV10 by independent particles, moved to HSE06's gap, without excitons, local fields, phonons or spin–orbit coupling", "program": "dft", "known_error": "We have no test on magnets, and in our tests on 54 other crystals with direct gaps over 1.2 eV, it missed the refractive index measured below the gap by 3% on average."}, "notes": ["Spin–orbit coupling, which is left out, may change the gap and this spectrum.", "The onsets share the error of HSE06's gap. In our one test on a magnet of a 4d or 5d metal HSE06's gap was about 2 eV wider than the measured one, and in 44 magnetic insulators of 3d metals it missed by 0.7 eV on average.", "The remaining notes are on the crystal's structure and ground state.", "Without a U, the gap in r²SCAN+rVV10 of a compound with moments on an open d shell can be several times too narrow.", "r²SCAN+rVV10 can choose the wrong magnetic order, or give one to a crystal that really has none."], "caution": "Some of these results are doubtful; see the notes after them.", "structure": {"cell": {"a": 10.729}, "sites": [["Cs", "8c", 0.25, 0.25, 0.25], ["Tl", "4a", 0, 0, 0], ["Tc", "4b", 0.5, 0.5, 0.5], ["Cl", "24e", 0.2764, 0, 0]], "relaxed_in": "r²SCAN+rVV10", "starting_structure": "a calculated one from the Alexandria database"}, "values": {"refractive_index_at_long_wavelengths": 1.9, "electronic_permittivity": 3.61, "refractive_index_at_589_nm": 1.94, "abbe_number": null, "onset_of_direct_absorption_at_1_per_μm_eV": 2.04, "onset_above_band_gap_eV": 0.0, "onset_of_direct_absorption_at_10_per_μm_eV": 4.71, "direct_absorption_at_589_nm_per_μm": 3.5, "efficiency_of_an_ideal_solar_cell_0.5_μm_thick_by_direct_absorption_percent": 9.6}, "ground_state": {"method": "r²SCAN+rVV10", "program": "dft", "energy_above_hull_meV_per_atom": 75, "magnetic_order": "antiferromagnetic"}, "notes_on_the_results": {"notes": ["Every transition is moved up by 1.40 eV, which makes the least direct gap 2.04 eV, as in HSE06. That is also its band gap, to within 0.02 eV.", "The transition across r²SCAN+rVV10's least direct gap is forbidden or nearly so: its Kane energy 2|p|²/m is under 0.01 eV. The first transition at that point whose mean Kane energy is 1 eV or more lies 2.59 eV higher.", "Some polarisation reaches 1 per μm at 2.04 eV, but from 2.28 to 2.71 eV none does, and only at 2.91 eV do they all. In between, the strongest absorption falls back to 0.00 per μm, at 2.47 eV.", "Up to 9 eV, the mean ε₂, smoothed by 0.1 eV, has peaks of 0.19 at 2.9 eV, 4.9 at 5.3 eV, 2.9 at 7.5 eV and 2.8 at 8.3 eV.", "Light of 589 nm lies above the direct gap, so the index there is the real part of a complex one, which we haven't tested and which can change fast with the wavelength. The mean index doesn't rise from 656 nm to 486, where it is 1.98 and 1.98, so it has no Abbe number.", "Sunlight (AM1.5G) offers 13.9 mA/cm² above the band gap of 2.03 eV, of which a film 500 nm thick on a mirror, with no reflection at its front, absorbs 6.1. With only the radiative loss of a perfect absorber with that gap, a film's efficiency would be 9.6%. That is as uncertain as the absorption near the edge.", "The shift exceeds the gap that it corrects, so the strength of the absorption near the edge is uncertain. Where that absorption is strong, the index is uncertain too, even at long wavelengths. In a magnet one shift for all transitions is crude, and those within an ion's own shell, which colour many such crystals, are missing. Its magnetic order, with its orbitals, has less symmetry than the given structure, and so adds to any difference between polarisations. Domains, or warmth, would average that part out. With Tl, spin–orbit coupling could lower the edge by anything from almost nothing to about 1.2 eV, and no value from this spectrum is corrected for that. If p, d or f levels of Tl form a band edge, spin–orbit coupling mixes them, which can brighten a weak or forbidden transition, though not one that parity forbids, and can shrink the spread between polarisations.", "The order of its spins splits polarisations that the given structure makes alike, so the spread of the onsets is unsure, and the birefringence may owe something to that order.", "A weaker band lies below the main absorption, and the onset at 1 per μm may be either's.", "The remaining notes are on the crystal's structure and ground state.", "A distortion to a lower symmetry strains the crystal by up to 0.6% and shifts atoms by up to 0.03 Å, which is averaged out in the structure that is given."]}, "run_times": {"this_property": ["HSE06 single point with band energies (20 atoms, 15 k-points, bands at 6 k-points, spin-polarised): 2.1 min on 16 vCPUs (Intel Xeon).", "r²SCAN+rVV10 single point with independent-particle optics (20 atoms, 64 k-points, 206 bands, k·p interpolation between the k-points, spin-polarised): 85 s on 16 vCPUs (Intel Xeon).", "r²SCAN+rVV10 single point with independent-particle optics (20 atoms, 64 k-points, 1 k-point for the optics, 42 empty bands, spin-polarised): 90 s on 16 vCPUs (Intel Xeon).", "Together these used 81 vCPU-minutes."]}}